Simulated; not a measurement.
{"formula": "Li2MoO4", "space_group": "R-3", "property": "the electronic and static permittivities, Born charges and optical vibrations at Γ", "method": {"name": "the dielectric response, starting from the crystal as relaxed in revPBE+D3", "program": "our DFT code", "run_in": "revPBE+D3", "as_run": ["Our DFT code calculated the response to a field and the vibrations at Γ by perturbation theory in revPBE+D3, for the relaxed crystal."], "by_quantity": ["birefringence: revPBE+D3, of the electrons alone, at long wavelengths; in size", "refractive index: revPBE+D3, of the electrons alone, at long wavelengths"], "in_general": "Perturbation theory gives the electronic permittivity and, except in most magnets, the Born charges. Where it can't take the ground state's functional, another stands in. Harmonic vibrations give the ions' part. Against measurements, r²SCAN's electronic permittivity was typically 5% off (HSE06's 2%), at worst 31% high or 66% low, and the top frequency 3%. Across 120 crystals, r²SCAN's static permittivity was typically 4% off below 20, and 21% above. Our DFT code gives the electrons' response and force constants. A repeat uses VASP. Our own scripts take slopes where runs give only forces or Berry phases, impose symmetry and sum rules, find the modes, and apply Gonze and Lee's formulas."}, "notes": ["Our DFT code calculated the response to a field and the vibrations at Γ by perturbation theory in revPBE+D3, for the relaxed crystal."], "structure": {"cell": {"a": 14.323, "c": 9.569}, "sites": [["Li", "18f", 0.0197, 0.2124, 0.4146], ["Li", "18f", 0.0238, 0.2143, 0.0847], ["Mo", "18f", 0.0194, 0.2144, 0.7494], ["O", "18f", 0.0017, 0.3285, 0.7488], ["O", "18f", 0.0882, 0.2136, 0.595], ["O", "18f", 0.089, 0.2136, 0.9033], ["O", "18f", 0.0981, 0.2092, 0.2504]], "relaxed_in": "revPBE+D3", "starting_structure": "a measured one from the Crystallography Open Database"}, "values": {"electronic_permittivity": 2.86, "static_permittivity": 5.4, "refractive_index": 1.692, "birefringence": 0.004, "lowest_optical_vibration_at_Γ_in_cm⁻¹": 51, "highest_vibration_at_Γ_without_the_longitudinal_shift_in_cm⁻¹": 906, "highest_vibration_at_Γ_with_the_longitudinal_shift_in_cm⁻¹": 918}, "notes_on_the_results": {"notes": ["Electronic permittivity ε∞, with the ions held: 2.86 in the plane of a and b and 2.87 along c, with a mean of 2.86. Well below the gap and above the vibrations, the mean gives a refractive index of 1.692, and the birefringence is 0.004, with the higher index for a field along c.", "Born charges in e, as means over directions, with their range over an element's sites: Li +1.18 to +1.19, Mo +3.50, O −1.48 to −1.44.", "Static permittivity, with the ions free and the cell held: 5.34 in the plane of a and b and 5.61 along c, with a mean of 5.43. Of the 2.57 that the ions add to the mean, 0.46 comes from the vibration at 439 cm⁻¹ (kinetic energy 61% Li and 39% O) and 0.36 from that at 818 cm⁻¹ (80% O and 20% Mo). The lowest vibration that adds 0.1 or more is at 298 cm⁻¹ (64% O, 24% Li and 11% Mo), and adds 0.16. The polar vibrations' mean frequency, weighted by what each adds and taken over inverse squares, is 338 cm⁻¹. That leaves out those under 129 cm⁻¹, which together add only 0.04.", "Optical vibrations at Γ, without the longitudinal shift, run from 51 to 906 cm⁻¹, and number 123. The lowest one's kinetic energy is 48% Mo and 47% O, and the highest one's 97% O. With the field that a long polar wave brings, the highest frequency in any direction is 918 cm⁻¹, and that vibration's kinetic energy is 81% O and 16% Mo."]}, "run_times": {"this_calculation": ["Our DFT code, revPBE+D3 DFPT Γ-point phonons, permittivity and Born charges with their ground state (42 atoms, 3×3×3 k-mesh, 3×3×3 k-mesh for the density and further k-points of its own for the field's response): 1.7 min on 16 vCPUs (Intel Xeon)."]}}